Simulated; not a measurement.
{"material": "amorphous Co₄₇Fe₃₀P₂₃", "nominal_atomic_percent": {"Co": 47.0, "Fe": 30.0, "P": 23.0}, "how_its_cells_were_made": "The learned potential PET-OMat-S 1.0 cooled 4 melts of about 100 atoms (starting temperature 1600 to 1700 K) at 17 to 18 K/ps, with its pressure corrected to DFT's, to 45% of their starting temperature, and then to 300 K in a few ps. VASP, in r²SCAN at one k-point, with collinear spin from a ferromagnetic start, then relaxed each glass's atoms and volume at 0 K. So fast a quench leaves more disorder than a real glass has, and the composition may really crystallise or unmix.", "cell": "Number 1 of 4. One cell's values scatter about the glass's.", "atoms_in_the_cell": {"Co": 47, "Fe": 30, "P": 23}, "structure": {"method": "A learned potential's quench, relaxed in r²SCAN by VASP.", "cubic_cell_side_angstrom": 10.39, "positions_angstrom": {"Co": [[3.03, 9.13, 9.17], [1.04, 4.67, 8.13], [0.97, 8.69, 2.81], [3.91, 5.02, 4.43], [3.96, 1.2, 5.74], [9.28, 2.25, 5.42], [9.55, 1.09, 8.77], [6.74, 7.92, 3.89], [3.73, 5.07, 8.87], [10.34, 0.43, 4.1], [3.99, 1.1, 2.89], [10.12, 8.67, 5.52], [3.22, 6.98, 5.67], [2.28, 10.35, 4.43], [2.21, 8.95, 6.67], [7.68, 0.2, 4.2], [6.93, 5.7, 1.45], [5.13, 3.55, 2.74], [8.78, 0.12, 6.64], [8.9, 5.71, 8.03], [8.36, 8.21, 7.65], [9.18, 4.53, 4.13], [6.84, 2.63, 4.63], [4.61, 4.6, 0.58], [6.85, 3.45, 0.71], [5.55, 9.64, 2.56], [0.03, 6.67, 3.85], [6.5, 4.77, 8.93], [5.7, 2.8, 6.99], [1.86, 0.41, 2.16], [2.49, 6.65, 3.19], [7.88, 6.9, 9.84], [3.32, 8.92, 2.35], [7.07, 2.19, 9.02], [9.25, 3.29, 7.84], [9.97, 10.27, 1.67], [4.95, 2.09, 0.55], [1.01, 4.61, 2.48], [6.06, 8.8, 8.88], [0.44, 9.3, 8.34], [6.01, 7.97, 6.4], [4.12, 7.31, 8.02], [10.25, 5.63, 10.25], [1.43, 1.98, 5.8], [6.23, 0.09, 6.48], [6.95, 8.26, 1.14], [9.18, 3.99, 1.46]], "Fe": [[3.18, 7.04, 0.51], [5.17, 5.38, 6.64], [0.27, 3.18, 10.1], [8.85, 9.35, 10.08], [7.45, 4.46, 6.3], [6.34, 0.22, 0.19], [8.52, 6.66, 5.53], [2.78, 2.69, 9.37], [0.54, 6.81, 6.69], [4.3, 9.13, 4.8], [1.16, 8.84, 0.32], [6.57, 5.28, 4.15], [1.03, 0.81, 10.14], [2.09, 4.85, 0.19], [4.96, 6.9, 2.34], [2.77, 2.66, 1.39], [5.45, 6.69, 10.05], [3.5, 0.32, 0.39], [1.45, 4.9, 5.11], [2.48, 0.7, 7.85], [0.48, 2.22, 1.9], [3.16, 3.23, 6.95], [6.45, 1.57, 2.34], [4.76, 0.93, 8.49], [9.33, 7.49, 1.35], [1.84, 6.96, 8.81], [8.65, 1.6, 0.5], [2.72, 2.84, 3.95], [8.98, 8.71, 3.4], [8.85, 1.98, 3.05]], "P": [[3.3, 4.79, 2.36], [7.55, 0.05, 8.51], [7.69, 2.02, 6.82], [9.94, 7.45, 9.07], [4.33, 9.45, 7.17], [1.71, 8.09, 4.72], [7.83, 10.15, 1.95], [4.98, 3.2, 9.01], [7.42, 3.73, 2.78], [0.57, 0.12, 6.4], [9.8, 4.74, 6.27], [1.06, 6.72, 1.54], [6.75, 6.62, 7.87], [4.8, 8.76, 0.53], [0.91, 2.42, 7.98], [8.28, 6.43, 3.12], [5.11, 6.84, 4.77], [4.8, 3.24, 5.09], [0.43, 2.96, 4.02], [2.72, 5.51, 7.02], [7.79, 8.93, 5.58], [5.59, 0.65, 4.35], [8.5, 4.19, 9.73]]}}, "density": {"method": "The volume that VASP's r²SCAN gave after the learned potential's quench.", "known_error": "Against 31 measured amorphous metals it was 3% high on average, and its root-mean-square error in a change was 9%.", "g_per_cm3": 7.64}}